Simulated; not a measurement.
{"formula": "YNiSi3", "space_group": "Cmmm", "property": "relaxed structure and ground state", "method": {"name": "r²SCAN0", "program": "dft", "in_general": "The crystal is relaxed with density functional theory in a plane-wave PAW code, using r²SCAN0, a hybrid of r²SCAN with a quarter of exact exchange, with spin. DFT starts from a learned potential's guess (PET-MAD or PET-OMat) where that lies near the starting structure, and from the starting structure too where the guess goes far. A few collinear magnetic orders are tried wherever a moment survives, and the relaxation keeps the starting symmetry unless such an order lowers it. All this is at 0 K, for perfectly ordered crystals, without zero-point energy, spin–orbit coupling, a Hubbard U or long-range dispersion forces. Here r²SCAN relaxes each crystal first and searches its magnetic orders. r²SCAN0 then relaxes it again on a coarser k-mesh, and its energy is corrected to the usual mesh by the change that r²SCAN shows between the two. In HSE06, where we tested it, that leaves an error of about 2 meV per atom in an insulator, and up to 20 in a metal. Where both functionals give a crystal no moments and a gap of over 0.15 eV, and r²SCAN shows that the coarser mesh displaces its structure, that is corrected in the same way.", "caveats": ["Elemental Ni's magnetic order and energy are in doubt, since its d orbitals have several states. In our tests in HSE06, a ferromagnet of lower symmetry lay 0.05 eV per atom below the cubic one that was compared."]}, "notes": ["r²SCAN0 began from r²SCAN's result, and ran on a coarser k-mesh. Its energy is corrected to the usual mesh by the change that r²SCAN shows between the two, which in a metal leaves it uncertain by 5 to 20 meV per atom.", "Elemental Ni's magnetic order and energy are in doubt, since its d orbitals have several states. In our tests in HSE06, a ferromagnet of lower symmetry lay 0.05 eV per atom below the cubic one that was compared."], "structure": {"cell": {"a": 3.902, "b": 20.838, "c": 3.935}, "sites": [["Y", "4i", 0, 0.1685, 0], ["Ni", "4j", 0, 0.3905, 0.5], ["Si", "4i", 0, 0.4438, 0], ["Si", "4j", 0, 0.0563, 0.5], ["Si", "4j", 0, 0.2824, 0.5]], "relaxed_in": "r²SCAN0", "starting_structure": "a calculated one from the Materials Project", "before_relaxation": {"space_group": "Cmmm", "cell": {"a": 3.916, "b": 20.938, "c": 3.96}, "sites": [["Y", "4i", 0, 0.1688, 0], ["Ni", "4j", 0, 0.3902, 0.5], ["Si", "4i", 0, 0.4438, 0], ["Si", "4j", 0, 0.0562, 0.5], ["Si", "4j", 0, 0.2825, 0.5]]}}, "values": {"volume_Å3_per_atom": 15.99, "density_g_per_cm3": 4.81, "formation_energy_eV_per_atom": -0.712, "band_gap_eV": 0.0, "magnetic_order": "none"}, "notes_on_the_results": {"notes": ["Relaxed YNiSi₃: space group Cmmm, 10 atoms in the primitive cell, 15.99 Å³ per atom, 4.81 g/cm³", "Neighbours: Y has 10 Si at 2.95 to 3.08 Å and 4 Ni at 3.03 Å. Ni has 5 Si (2 at 2.24, 1 at 2.25 and 2 at 2.26 Å) and 4 Y at 3.03 Å. Si1 has 2 Ni at 2.26 Å, 1 Si at 2.34 Å and 2 Y at 3.05 Å [4 more Si at 2.77 Å]. Si2 has 2 Ni at 2.24 Å, 1 Si at 2.35 Å and 2 Y at 3.06 Å [4 more Si at 2.77 Å]. Si3 has 1 Ni at 2.25 Å, 2 Si at 2.37 Å and 6 Y (4 at 2.95 and 2 at 3.08 Å). The shortest Y–Y distance is 3.90 Å and Ni–Ni 3.90 Å.", "Formation energy: −0.712 eV per atom, from hcp Y (space group P6_3/mmc, antiferromagnetic in the lowest state that our search found in r²SCAN0, unlike the real metal), fcc Ni (space group Fm-3m, antiferromagnetic in the lowest state that our search found in r²SCAN0, unlike the real metal) and Si (space group Fd-3m).", "Magnetism: no moments. No lower state with moments came from a search in r²SCAN, or from a start with high spins in r²SCAN0.", "r²SCAN had relaxed the crystal to 16.25 Å³ per atom.", "Band gap (r²SCAN0): none, so it is a metal."]}, "run_times": {"this_calculation": ["r²SCAN single point, 7 runs (10 atoms): from 7 s (100 k-points) to 20 s (640 k-points) on 4 vCPUs, summing to 85 s.", "r²SCAN relaxation, 2 runs (10 atoms): 15 s (240 k-points, 6 steps) and 34 s (560 k-points, 4 steps) on 4 vCPUs (Intel Xeon).", "r²SCAN0 single point, 3 runs (10 atoms, 100 k-points): from 56 s to 3.6 min (spin-polarised) on 16 vCPUs (AMD EPYC), summing to 6.5 min.", "r²SCAN0 relaxation (10 atoms, 100 k-points, 6 steps): 4.2 min on 16 vCPUs (AMD EPYC).", "Together these used 3.0 vCPU-hours."]}}